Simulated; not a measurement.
{"formula": "HfNi4Ru", "space_group": "F-43m", "property": "magnetic ground state among collinear orders", "method": {"name": "r²SCAN", "program": "dft", "known_error": "On metals of V to Ni other than oxides and halides in our tests, it told rightly whether a magnet has a net moment or is an antiferromagnet in 82 of 96, made strong magnets' net moments 14% too large on average, and gave moments to 13 of 22 that have no magnetic order. Its competing phases and elements may have used any of our builds. Put on one zero, their energies agreed within 0.13 meV per atom in nine of ten, but about one magnetic run in fifty ended in another state."}, "notes": ["The moments are spins alone, and a site's is that within a sphere whose radius is about 0.4 of its atom's shortest bond.", "The values with spin–orbit coupling rest on a further run, with no atom moved and the spins started along c. All the others leave it out.", "Moments that are too large can reverse the polarisation's sign, as they do in iron.", "In our tests r²SCAN made most magnetic metals' net moments too large, a few by over half. A weak moment can be several times too large, and even a large one may not be real.", "The magnetic orders were compared without spin–orbit coupling, which is strong on Ru, and can change which is lowest."], "caution": "Some of these results are doubtful; see the notes after them.", "values": {"magnetic_order": "ferromagnetic", "kind_of_order_is_decided_in_this_method": true, "net_moment_μB_per_formula_unit": 2.64, "magnetisation_T": 0.41, "site_moments_μB": {"Hf": -0.16, "Ni": 0.55, "Ru": 1.01}, "spin_polarisation_at_fermi_level_percent": -66, "with_spin_orbit": {"sizes_of_spin_moments_μB": {"Hf": 0.16, "Ni": 0.51, "Ru": 0.87}, "net_spin_moment_μB_per_formula_unit": 2.35}, "without_it_on_the_same_k_points": {"sizes_of_spin_moments_μB": {"Hf": 0.16, "Ni": 0.51, "Ru": 0.87}, "net_spin_moment_μB_per_formula_unit": 2.35}, "list_of_orders": [{"order": "parallel spins", "energy_meV_per_magnetic_atom": 0}, {"order": "spins opposed in 2/3 of the Ni–Ni pairs at 2.39 Å (0.3 μB on Ni and no moment on Ru)", "energy_meV_per_magnetic_atom": 27}, {"order": "spins opposed in half of the Ni–Ni pairs at 2.39 Å (0.3 μB on Ni and 0.6 μB on Ru)", "energy_meV_per_magnetic_atom": 28}, {"order": "no moments", "energy_meV_per_magnetic_atom": 30}]}, "structure": {"cell": {"a": 6.693}, "sites": [["Hf", "4a", 0, 0, 0], ["Ni", "16e", 0.624, 0.624, 0.624], ["Ru", "4c", 0.25, 0.25, 0.25]], "relaxed_in": "r²SCAN", "starting_structure": "a calculated one from the Alexandria database"}, "ground_state": {"method": "r²SCAN", "program": "dft", "energy_above_hull_meV_per_atom": 65}, "notes_on_the_results": {"notes": ["By their coarse meshes of k-points, the list's energies can be several meV off.", "The polarisation is averaged over about 0.1 eV, and is negative since it favours the minority spin.", "This is the lowest state found from 11 collinear starts. The list's distances and energies, per Ni or Ru atom, are from rougher runs with fewer k-points, on the structure relaxed from parallel spins. With the two compared states relaxed and with the full k-points, the best other state lies 26 meV per Ni or Ru atom higher."]}}